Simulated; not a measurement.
{"formula": "Rb3Li2AgF9", "space_group": "P-3m1", "property": "electric field gradients and quadrupole couplings", "method": {"name": "r²SCAN", "program": "dft", "known_error": "In our tests on 74 crystals, none a known magnet or with a U, 83 quadrupole couplings lay typically 10% from the measured ones, but small ones can be far off, and in four salts with nearly degenerate d orbitals Fe's Mössbauer splittings were mostly 1.6 to 3 times too large."}, "notes": ["The gradients are for atoms at rest. Vzz is the tensor's principal value of largest size. A coupling is the size of eQVzz/h, for the isotope's tabulated quadrupole moment Q (Stone, IAEA, INDC(NDS)-0833, 2021). A site's number counts its element's sites in the structure's order.", "The gradients are those of the magnetic state, whose order, uneven filling of the orbitals or slight distortion can give a site a gradient or an asymmetry that the structure's symmetry forbids. Where it makes a site's atoms differ, the largest is given. An NQR line leaves out the hyperfine field of that order, which would split it.", "The remaining notes are on the crystal's structure and ground state.", "Without a U, r²SCAN can turn an insulating oxide or halide with moments into a metal.", "r²SCAN can give a metal moments that are too large, or that the real one lacks, and can choose the wrong order."], "caution": "Some of these results are doubtful; see the notes after them.", "values": {"sites": {"Rb1": {"Vzz_1e21_V_per_m2": 4.96, "asymmetry": 0.0, "isotope": "87Rb", "quadrupole_coupling_size_MHz": 16.0, "highest_NQR_line_MHz": 8.0}, "Rb2": {"Vzz_1e21_V_per_m2": -0.65, "asymmetry": 0.0, "isotope": "87Rb", "quadrupole_coupling_size_MHz": 2.11, "highest_NQR_line_MHz": 1.05}, "Li": {"Vzz_1e21_V_per_m2": 0.24, "asymmetry": 0.0, "Vzz_axis": "along c", "isotope": "7Li", "quadrupole_coupling_size_MHz": 0.228, "highest_NQR_line_MHz": 0.114}, "Ag": {"Vzz_1e21_V_per_m2": -0.07, "asymmetry": 0.0}, "F1": {"Vzz_1e21_V_per_m2": 1.6, "asymmetry": 0.27}, "F2": {"Vzz_1e21_V_per_m2": 21.6, "asymmetry": 0.0}}}, "structure": {"cell": {"a": 5.888, "c": 7.436}, "sites": [["Rb", "1a", 0, 0, 0], ["Rb", "2d", "1/3", "2/3", 0.3141], ["Li", "2d", "1/3", "2/3", 0.9044], ["Ag", "1b", 0, 0, 0.5], ["F", "3e", 0.5, 0, 0], ["F", "6i", 0.1597, 0.8403, 0.653]], "relaxed_in": "r²SCAN", "starting_structure": "a calculated one from the Alexandria database"}, "ground_state": {"method": "r²SCAN", "program": "dft", "energy_above_hull_meV_per_atom": 26, "magnetic_order": "ferromagnetic", "kind_of_order_is_decided_in_this_method": false}, "notes_on_the_results": {"notes": ["At Rb1, Rb2, Ag, F1 and F2, a coarser mesh of k-points may change the gradient by up to a quarter, or by 0.04 × 10²¹ V/m² where it is small.", "The remaining notes are on the crystal's structure and ground state.", "The magnetic order is undecided, since the lowest states are too close to rank with confidence.", "The Ag ions lie on a symmetry axis and, by a rough count from the net moment, may have their d level partly filled. Uniform strains that split it led to no clearly lower state, but no run started from a Jahn–Teller distortion that alternates from ion to ion. So r²SCAN could have missed a gap that needs such a distortion, or an order of the orbitals or charges.", "The ground state's Fermi level lies about 0.1 eV below a gap of about 0.5 eV, with 1 hole between them for every 15 atoms."]}, "run_times": {"this_property": ["r²SCAN single point with electric field gradients, 2 runs (15 atoms, spin-polarised): 36 s (525 k-points) and 54 s (972 k-points) on 16 vCPUs (Intel Xeon)."]}}